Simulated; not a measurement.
{"formula": "Sr3NbO6", "space_group": "P2_1/c", "property": "phonon spectrum", "method": {"name": "harmonic phonons by finite displacements in r²SCAN", "program": "Our DFT code for the forces and phonopy 4.13 for the interpolation, with our own scripts for the force constants and sums", "known_error": "In our tests of r²SCAN, 11 of 136 crystals with a measured structure had an imaginary mode, and in 7 crystals whose lowest mode was at 20i to 73i cm⁻¹, VASP's lay within 9 cm⁻¹ of it."}, "notes": ["The force constants are from frozen waves at 8 distinct wavevectors, on a superlattice that is at least 11 Å across.", "The electrons are smeared by 0.15 eV, which weakens any anomaly that comes from the Fermi surface.", "The zone's boundary is listed only where a wave doubles the cell.", "The k-points can move a metal's low modes far: in our tests a denser mesh raised one by half in one metal, and made a large imaginary one real in another.", "The spectrum is that of this magnetic state, and weak moments that the real metal lacks could hide an instability.", "The dispersion's lines are in the reciprocal axes of the conventional cell, and run from Γ up to the wave that doubles the primitive cell. A point with * is interpolated, which is least sure for the lowest branches, and can make a real mode imaginary.", "A negative frequency is an imaginary one.", "Wavevectors q are in the reciprocal axes of the conventional cell.", "The remaining notes are on the crystal's structure and ground state.", "r²SCAN can give a metal moments that are too large, or that the real one lacks, and can choose the wrong order."], "caution": "Some of these results are doubtful; see the notes after them.", "values": {"has_imaginary_modes": true, "most_imaginary_frequency_cm-1": -209, "most_imaginary_at": "Γ", "highest_frequency_cm-1": 715, "optical_frequencies_at_gamma_cm-1": [-209, -194, -147, -145, 77, 78, 84, 85, 93, 104, 108, 112, 115, 122, 125, 129, 143, 151, 153, 167, 171, 176, 185, 187, 187, 196, 200, 203, 205, 211, 224, 241, 247, 256, 257, 281, 307, 313, 326, 344, 345, 385, 397, 404, 428, 448, 450, 458, 466, 480, 484, 486, 494, 510, 538, 679, 715], "frequencies_at_zone_boundary_cm-1": {"q = (1/2, 0, 1/2)": [-204, -204, -126, -126, 58, 58, 63, 63, 75, 75, 93, 93, 102, 102, 112, 112, 124, 124, 150, 150, 156, 156, 159, 159, 168, 168, 181, 181, 191, 191, 205, 205, 215, 215, 253, 253, 271, 271, 291, 291, 318, 318, 341, 341, 382, 382, 413, 413, 453, 453, 464, 464, 490, 490, 502, 502, 536, 536, 677, 677], "q = (1/2, 1/2, 1/2)": [-204, -204, -148, -148, 59, 59, 76, 76, 80, 80, 100, 100, 107, 107, 112, 112, 116, 116, 133, 133, 146, 146, 165, 165, 168, 168, 185, 185, 197, 197, 209, 209, 230, 230, 244, 244, 280, 280, 301, 301, 336, 336, 337, 337, 373, 373, 423, 423, 450, 450, 466, 466, 479, 479, 495, 495, 544, 544, 676, 676], "q = (0, 1/2, 0)": [-202, -202, -129, -129, 59, 59, 64, 64, 80, 80, 94, 94, 100, 100, 122, 122, 134, 134, 144, 144, 150, 150, 156, 156, 173, 173, 181, 181, 202, 202, 204, 204, 209, 209, 240, 240, 266, 266, 293, 293, 322, 322, 356, 356, 396, 396, 400, 400, 457, 457, 463, 463, 487, 487, 499, 499, 527, 527, 676, 676], "q = (1/2, 0, 0)": [-190, -178, -144, -123, -9, 44, 56, 70, 72, 76, 93, 96, 103, 112, 113, 120, 137, 137, 140, 146, 148, 152, 153, 161, 168, 171, 177, 183, 187, 190, 205, 207, 219, 232, 243, 253, 254, 278, 287, 297, 314, 330, 341, 343, 374, 378, 409, 421, 448, 449, 470, 471, 487, 493, 510, 511, 527, 528, 672, 673], "q = (1/2, 1/2, 0)": [-186, -186, -147, -147, 46, 46, 74, 74, 83, 83, 88, 88, 102, 102, 112, 112, 126, 126, 142, 142, 155, 155, 167, 167, 173, 173, 179, 179, 198, 198, 204, 204, 226, 226, 244, 244, 280, 280, 296, 296, 310, 310, 368, 368, 371, 371, 413, 413, 451, 451, 475, 475, 479, 479, 496, 496, 541, 541, 671, 671], "q = (0, 1/2, 1/2)": [-186, -186, -138, -138, 45, 45, 67, 67, 77, 77, 97, 97, 105, 105, 116, 116, 135, 135, 143, 143, 146, 146, 168, 168, 173, 173, 185, 185, 198, 198, 205, 205, 206, 206, 240, 240, 265, 265, 296, 296, 339, 339, 341, 341, 387, 387, 404, 404, 453, 453, 474, 474, 487, 487, 508, 508, 516, 516, 672, 672], "q = (0, 0, 1/2)": [-178, -178, -149, -149, 52, 52, 62, 62, 73, 73, 94, 94, 102, 102, 116, 116, 125, 125, 136, 136, 150, 150, 160, 160, 174, 174, 181, 181, 200, 200, 208, 208, 221, 221, 247, 247, 252, 252, 289, 289, 318, 318, 343, 343, 397, 397, 411, 411, 448, 448, 468, 468, 485, 485, 494, 494, 517, 517, 695, 695]}, "dispersion_cm-1": {"(ζ, 0, 0)": {"ζ = 0": [-209, -194, -147, -145, 0, 0, 0, 77, 78, 84, 85, 93, 104, 108, 112, 115, 122, 125, 129, 143, 151, 153, 167, 171, 176, 185, 187, 187, 196, 200, 203, 205, 211, 224, 241, 247, 256, 257, 281, 307, 313, 326, 344, 345, 385, 397, 404, 428, 448, 450, 458, 466, 480, 484, 486, 494, 510, 538, 679, 715], "ζ = 1/4*": [-198, -186, -143, -133, 45, 47, 61, 70, 80, 82, 89, 90, 98, 108, 111, 122, 123, 133, 135, 136, 142, 152, 164, 167, 173, 176, 181, 187, 197, 197, 204, 204, 210, 227, 246, 247, 263, 264, 285, 290, 311, 321, 340, 347, 382, 402, 409, 414, 449, 450, 464, 469, 484, 491, 496, 503, 510, 537, 675, 697], "ζ = 1/2": [-190, -178, -144, -123, -9, 44, 56, 70, 72, 76, 93, 96, 103, 112, 113, 120, 137, 137, 140, 146, 148, 152, 153, 161, 168, 171, 177, 183, 187, 190, 205, 207, 219, 232, 243, 253, 254, 278, 287, 297, 314, 330, 341, 343, 374, 378, 409, 421, 448, 449, 470, 471, 487, 493, 510, 511, 527, 528, 672, 673]}, "(0, ζ, 0)": {"ζ = 0": [-209, -194, -147, -145, 0, 0, 0, 77, 78, 84, 85, 93, 104, 108, 112, 115, 122, 125, 129, 143, 151, 153, 167, 171, 176, 185, 187, 187, 196, 200, 203, 205, 211, 224, 241, 247, 256, 257, 281, 307, 313, 326, 344, 345, 385, 397, 404, 428, 448, 450, 458, 466, 480, 484, 486, 494, 510, 538, 679, 715], "ζ = 1/4*": [-207, -197, -138, -137, 37, 43, 66, 74, 77, 78, 86, 87, 106, 109, 114, 115, 124, 129, 139, 145, 145, 158, 165, 167, 169, 177, 188, 189, 195, 198, 202, 206, 212, 217, 240, 244, 263, 263, 286, 291, 313, 333, 349, 350, 385, 400, 401, 418, 454, 455, 460, 466, 484, 486, 492, 495, 510, 539, 672, 701], "ζ = 1/2": [-202, -202, -129, -129, 59, 59, 64, 64, 80, 80, 94, 94, 100, 100, 122, 122, 134, 134, 144, 144, 150, 150, 156, 156, 173, 173, 181, 181, 202, 202, 204, 204, 209, 209, 240, 240, 266, 266, 293, 293, 322, 322, 356, 356, 396, 396, 400, 400, 457, 457, 463, 463, 487, 487, 499, 499, 527, 527, 676, 676]}, "(0, 0, ζ)": {"ζ = 0": [-209, -194, -147, -145, 0, 0, 0, 77, 78, 84, 85, 93, 104, 108, 112, 115, 122, 125, 129, 143, 151, 153, 167, 171, 176, 185, 187, 187, 196, 200, 203, 205, 211, 224, 241, 247, 256, 257, 281, 307, 313, 326, 344, 345, 385, 397, 404, 428, 448, 450, 458, 466, 480, 484, 486, 494, 510, 538, 679, 715], "ζ = 1/4*": [-195, -185, -148, -147, 27, 32, 52, 72, 75, 79, 82, 99, 104, 107, 109, 114, 123, 130, 135, 139, 149, 152, 161, 168, 174, 180, 180, 188, 198, 200, 205, 208, 214, 224, 243, 248, 251, 257, 282, 302, 313, 324, 343, 344, 393, 397, 402, 424, 448, 450, 462, 469, 484, 484, 485, 494, 510, 531, 683, 709], "ζ = 1/2": [-178, -178, -149, -149, 52, 52, 62, 62, 73, 73, 94, 94, 102, 102, 116, 116, 125, 125, 136, 136, 150, 150, 160, 160, 174, 174, 181, 181, 200, 200, 208, 208, 221, 221, 247, 247, 252, 252, 289, 289, 318, 318, 343, 343, 397, 397, 411, 411, 448, 448, 468, 468, 485, 485, 494, 494, 517, 517, 695, 695]}}, "density_of_states": {"bin_width_cm-1": 40, "percent_of_modes": [1, 8, 11, 11, 12, 7, 7, 5, 5, 3, 4, 7, 7, 3, 0, 0, 2, 1], "percent_imaginary": 6.7}, "mean_frequency_cm-1": null, "zero_point_energy_meV_per_atom": null, "vibrational_entropy_J_per_K_mol_atoms": null, "isochoric_heat_capacity_J_per_K_mol_atoms": null}, "structure": {"cell": {"a": 5.885, "b": 6.162, "c": 10.211, "beta": 124.61}, "sites": [["Sr", "2a", 0, 0, 0], ["Sr", "4e", 0.2222, 0.0544, 0.7414], ["Nb", "2d", 0.5, 0, 0.5], ["O", "4e", 0.1797, 0.1767, 0.4521], ["O", "4e", 0.258, 0.7353, 0.4289], ["O", "4e", 0.3923, 0.054, 0.2791]], "relaxed_in": "r²SCAN", "starting_structure": "a calculated one from the Alexandria database"}, "ground_state": {"method": "r²SCAN", "program": "our DFT code", "energy_above_hull_meV_per_atom": 93, "magnetic_order": "ferromagnetic", "kind_of_order_is_decided_in_this_method": false}, "notes_on_the_results": {"notes": ["The imaginary modes weren't calculated again with more k-points, although too few can make one where the bands are steep.", "There are imaginary modes at 8 of the 8 wavevectors that were calculated. The lowest calculated mode is 209i cm⁻¹ at Γ. It has 56% of its kinetic energy on Nb and 38% on O. O moves furthest. So in r²SCAN the crystal would distort at 0 K, but that functional can invent such a mode in a magnetic metal. In our test it gave a stable ferromagnet (hcp Co) a mode of about 250i cm⁻¹ in two codes, where PBEsol has a real one at 266 cm⁻¹.", "The sums over the modes don't count as values, since they need every mode to be real. With every imaginary mode, which is 6.7% of all, taken as a real one of the same size, the sums over the zone give a mean frequency of 259 cm⁻¹, a zero-point energy of 48.2 meV per atom, and at 298 K an entropy of 26.5 and a heat capacity of 21.3 J/(K·mol of atoms). The lowest gap in the spectrum runs from 233 to 239 cm⁻¹.", "It's calculated as a metal, without LO–TO splitting, so if the real crystal has a gap, the top of each band of modes may be too low.", "The forces are those of its calculated ferromagnetic order at 0 K.", "The remaining notes are on the crystal's structure and ground state.", "The magnetic order is undecided, since the lowest states are too close to rank with confidence.", "The crystal's carriers and moments are those of holes in its anions' p bands. A functional without exact exchange spreads such holes too far, and so can a hybrid on the same symmetric structure. A real crystal would probably trap them, on single anions or in bonds between two, and not be a magnetic metal."]}, "run_times": {"this_property": ["Our DFT code, r²SCAN single point, 146 runs (spin-polarised): from 37 s (20 atoms, 288 k-points) to 7.0 min (40 atoms, 144 k-points) on 16 vCPUs, summing to 7.8 h.", "phonopy, phonon spectrum and thermal properties from given force constants (20 atoms): 3 s on 4 vCPUs (Intel Xeon).", "phonopy, phonon density of states from given force constants (20 atoms): 3 s on 4 vCPUs (Intel Xeon).", "phonopy, phonon dispersion from given force constants (20 atoms): 3 s on 4 vCPUs (Intel Xeon).", "Together these used 125 vCPU-hours."]}}